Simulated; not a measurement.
{"formula": "AuZnBi", "space_group": "Cmcm", "property": "band gap", "method": {"name": "HSE06, without phonons or spin–orbit coupling, but for the values that name the coupling", "program": "dft", "known_error": "In our tests HSE06 closed several narrow gaps, of up to 0.3 eV, and an optical one of 0.75 eV. A zero can also be false where the real crystal has a lower symmetry."}, "structure": {"cell": {"a": 3.386, "b": 19.051, "c": 4.106}, "sites": [["Au", "4c", 0, 0.0512, 0.25], ["Zn", "4c", 0, 0.4332, 0.25], ["Bi", "4c", 0, 0.6797, 0.25]], "relaxed_in": "r²SCAN+rVV10", "starting_structure": "a calculated one from the Alexandria database"}, "values": {"band_gap_eV": 0.0, "band_gap_with_spin_orbit_eV": 0.0}, "ground_state": {"method": "r²SCAN+rVV10", "program": "dft", "energy_above_hull_meV_per_atom": 111, "band_gap_eV": 0.0, "band_gap_with_spin_orbit_eV": 0.0, "magnetic_order": "none"}, "notes_on_the_results": {"notes": ["When HSE06 is made self-consistent with spin–orbit coupling, there is still no gap."]}, "run_times": {"this_property": ["HSE06 single point with band energies (6 atoms, 189 k-points, bands at 8 k-points): 36 s on 16 vCPUs (Intel Xeon).", "r²SCAN+SOC single point with band energies (6 atoms, 200 k-points, with a search for the band edges over many further k-points): 35 s on 16 vCPUs (Intel Xeon).", "HSE06+SOC single point with band energies (6 atoms, 189 k-points, bands at 3 k-points): 3.5 min on 16 vCPUs (Intel Xeon).", "r²SCAN single point, 2 runs (6 atoms): 6 s (80 k-points) and 16 s (720 k-points) on 4 vCPUs (Intel Xeon).", "r²SCAN single point with band energies (6 atoms, 384 k-points, bands at 292 k-points): 10 s on 16 vCPUs (Intel Xeon).", "Together these used 80 vCPU-minutes."]}}